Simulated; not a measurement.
{"material": "amorphous Hf₀.₅Y₀.₅O₁.₀₇N₀.₄₆ on 4H-SiC", "family": "amorphous insulators on GaN and silicon carbide", "design": {"channel": "4H-SiC", "host": "Hf", "guest": "Y", "share": 0.5, "nitrogen": 0.3}, "what": "one periodic stack of amorphous Hf₀.₅Y₀.₅O₁.₀₇N₀.₄₆ and 4H-SiC(0001), with two interfaces", "formula": "Hf19Y19C120H24N21O47Si120", "method": "Quenched from the melt with the learned potential PET-MAD, and partly relaxed in r²SCAN with the channel's inner planes held. The barriers use this stack's line-up, HSE06 edges for the channel, and dielectric-dependent PBE0 edges for the vibrating glass. The channel is two mirrored halves, whose backs are capped with hydrogen and face each other across a gap.", "check_against_measurements": {"summary": "Barriers for holes were compared with 18 photoemission values from three groups, mostly of simple oxides on GaN. A change of insulator within one group's values was 0.63 eV off, against 1.03 eV for predicting no change, but among the metal oxides alone it was hardly better than predicting no change. Barriers for electrons failed the same check (1.6 eV off, no better than no change), and oxynitrides, the interface's own dipole and the other properties are unchecked.", "properties": {"barrier for holes": {"bar": "missed, with an error in a change of 0.63 eV, where 0.5 was allowed and predicting no change gives 1.03", "least_change_taken_as_resolved": "0.65 eV"}}, "failed": {"barrier for electrons": "an error in a change of 1.63 eV, against a bar of 0.50 and 1.60 for predicting no change"}}, "known_limit": "Against 12 measured cases on GaN and SiC, ten of this method's conduction edges were within about 0.8 eV, as often high as low. MgO's was about 3 eV too low, and that of an oxide of Al and Ti 1.5 eV too high. So a change in the barrier for electrons between insulators was no better than predicting none.", "caveats": ["By our own rule, a cell is partly crystallised if its cations' strongest Bragg peak is over half a perfect crystal's. Glassy ones have 0.15 to 0.4 of it, and some lie between.", "The hybrid's gaps of these glasses can miss those of real films by about 2 eV either way. Silica's is 9.9 eV against a measured 8.9 (Afanas'ev and Stesmans, 2000), and MgO's barriers on GaN are 2.3 eV for holes and 0.1 for electrons, against a measured 1.2 and 2.8 (Supardan and colleagues, 2019)."], "against_photoemission": "This very pair wasn't compared. In the check's Al₂Hf₂O₇ on 4H-SiC, the insulator's conduction edge over the channel's valence edge is 0.24 eV below one group's measured value, and the barrier for holes is 1.01 eV above one group's measured value. In the check's HfO₂ on 4H-SiC, the insulator's conduction edge over the channel's valence edge is 0.23 eV above one group's measured value, and the barrier for holes is 0.57 eV above one group's measured value. Nitrogen moves the valence edge, and this design may miss by another amount.", "quench_ps": 13.8, "partly_crystallised": false, "strongest_bragg_peak_of_the_cations": 0.236, "barriers_ev": {"electrons": 0.494, "holes": 0.55}, "r2scan_gap_at_one_k_point_ev": 1.178, "largest_force_left_ev_angstrom": 0.13, "structure_from_learned_potential": {"lattice_angstrom": [[9.228, 5.328, 0.0], [-9.228, 5.328, 0.0], [0.0, 0.0, 44.492]], "sites_fractional": [["Si", 0.0008, 0.5045, 0.615], ["Si", 0.174, 0.8372, 0.6163], ["Si", 0.0001, 0.9977, 0.6178], ["Si", 0.1676, 0.3373, 0.6149], ["Si", 0.3304, 0.6655, 0.6147], ["Si", 0.3364, 0.1695, 0.6156], ["Si", 0.4991, 0.5023, 0.6173], ["Si", 0.6598, 0.8387, 0.619], ["Si", 0.4992, 0.0042, 0.6173], ["Si", 0.6675, 0.339, 0.6172], ["Si", 0.8313, 0.6675, 0.6159], ["Si", 0.8382, 0.1708, 0.618], ["C", 0.1661, 0.6687, 0.6007], ["C", 0.3347, 0.0041, 0.601], ["C", 0.1669, 0.1678, 0.6024], ["C", 0.3342, 0.5005, 0.6008], ["C", 0.4972, 0.8359, 0.6014], ["C", 0.5016, 0.3367, 0.6018], ["C", 0.6656, 0.6718, 0.6031], ["C", 0.8329, 0.0013, 0.6033], ["C", 0.6704, 0.1717, 0.6034], ["C", 0.8324, 0.5018, 0.6015], ["C", 0.0019, 0.8326, 0.6024], ["C", 0.0006, 0.3364, 0.6015], ["Si", 0.1664, 0.6672, 0.5591], ["Si", 0.334, 0.0004, 0.5593], ["Si", 0.1665, 0.1666, 0.5599], ["Si", 0.3338, 0.5, 0.5592], ["Si", 0.5, 0.8345, 0.5596], ["Si", 0.5004, 0.334, 0.5597], ["Si", 0.6662, 0.6681, 0.5603], ["Si", 0.8328, 1.0, 0.5606], ["Si", 0.6668, 0.1669, 0.5604], ["Si", 0.8328, 0.5001, 0.5594], ["Si", 0.0003, 0.8331, 0.56], ["Si", 0.9998, 0.3335, 0.5594], ["C", 0.1667, 0.5, 0.5453], ["C", 0.3333, 0.8333, 0.5453], ["C", 0.1667, 1.0, 0.5453], ["C", 0.3333, 0.3333, 0.5453], ["C", 0.5, 0.6667, 0.5453], ["C", 0.5, 0.1667, 0.5453], ["C", 0.6667, 0.5, 0.5453], ["C", 0.8333, 0.8333, 0.5453], ["C", 0.6667, 1.0, 0.5453], ["C", 0.8333, 0.3333, 0.5453], ["C", 0.0, 0.6667, 0.5453], ["C", 0.0, 0.1667, 0.5453], ["Si", 0.1667, 0.5, 0.5028], ["Si", 0.3333, 0.8333, 0.5028], ["Si", 0.1667, 1.0, 0.5028], ["Si", 0.3333, 0.3333, 0.5028], ["Si", 0.5, 0.6667, 0.5028], ["Si", 0.5, 0.1667, 0.5028], ["Si", 0.6667, 0.5, 0.5028], ["Si", 0.8333, 0.8333, 0.5028], ["Si", 0.6667, 1.0, 0.5028], ["Si", 0.8333, 0.3333, 0.5028], ["Si", 0.0, 0.6667, 0.5028], ["Si", 0.0, 0.1667, 0.5028], ["C", 0.1667, 0.6667, 0.4886], ["C", 0.3333, 0.0, 0.4886], ["C", 0.1667, 0.1667, 0.4886], ["C", 0.3333, 0.5, 0.4886], ["C", 0.5, 0.8333, 0.4886], ["C", 0.5, 0.3333, 0.4886], ["C", 0.6667, 0.6667, 0.4886], ["C", 0.8333, 0.0, 0.4886], ["C", 0.6667, 0.1667, 0.4886], ["C", 0.8333, 0.5, 0.4886], ["C", 0.0, 0.8333, 0.4886], ["C", 0.0, 0.3333, 0.4886], ["Si", 0.1667, 0.6667, 0.4462], ["Si", 0.3333, 0.0, 0.4462], ["Si", 0.1667, 0.1667, 0.4462], ["Si", 0.3333, 0.5, 0.4462], ["Si", 0.5, 0.8333, 0.4462], ["Si", 0.5, 0.3333, 0.4462], ["Si", 0.6667, 0.6667, 0.4462], ["Si", 0.8333, 0.0, 0.4462], ["Si", 0.6667, 0.1667, 0.4462], ["Si", 0.8333, 0.5, 0.4462], ["Si", 0.0, 0.8333, 0.4462], ["Si", 0.0, 0.3333, 0.4462], ["C", 1.0, 0.5, 0.4321], ["C", 0.1667, 0.8333, 0.4321], ["C", 0.0, 0.0, 0.4321], ["C", 0.1667, 0.3333, 0.4321], ["C", 0.3333, 0.6667, 0.4321], ["C", 0.3333, 0.1667, 0.4321], ["C", 0.5, 0.5, 0.4321], ["C", 0.6667, 0.8333, 0.4321], ["C", 0.5, 1.0, 0.4321], ["C", 0.6667, 0.3333, 0.4321], ["C", 0.8333, 0.6667, 0.4321], ["C", 0.8333, 0.1667, 0.4321], ["Si", 1.0, 0.5, 0.3896], ["Si", 0.1667, 0.8333, 0.3896], ["Si", 0.0, 0.0, 0.3896], ["Si", 0.1667, 0.3333, 0.3896], ["Si", 0.3333, 0.6667, 0.3896], ["Si", 0.3333, 0.1667, 0.3896], ["Si", 0.5, 0.5, 0.3896], ["Si", 0.6667, 0.8333, 0.3896], ["Si", 0.5, 1.0, 0.3896], ["Si", 0.6667, 0.3333, 0.3896], ["Si", 0.8333, 0.6667, 0.3896], ["Si", 0.8333, 0.1667, 0.3896], ["C", 0.1667, 0.6667, 0.3754], ["C", 0.3333, 0.0, 0.3754], ["C", 0.1667, 0.1667, 0.3754], ["C", 0.3333, 0.5, 0.3754], ["C", 0.5, 0.8333, 0.3754], ["C", 0.5, 0.3333, 0.3754], ["C", 0.6667, 0.6667, 0.3754], ["C", 0.8333, 0.0, 0.3754], ["C", 0.6667, 0.1667, 0.3754], ["C", 0.8333, 0.5, 0.3754], ["C", 0.0, 0.8333, 0.3754], ["C", 0.0, 0.3333, 0.3754], ["H", 0.1667, 0.6667, 0.3514], ["H", 0.3333, 0.0, 0.3514], ["H", 0.1667, 0.1667, 0.3514], ["H", 0.3333, 0.5, 0.3514], ["H", 0.5, 0.8333, 0.3514], ["H", 0.5, 0.3333, 0.3514], ["H", 0.6667, 0.6667, 0.3514], ["H", 0.8333, 0.0, 0.3514], ["H", 0.6667, 0.1667, 0.3514], ["H", 0.8333, 0.5, 0.3514], ["H", 0.0, 0.8333, 0.3514], ["H", 0.0, 0.3333, 0.3514], ["Si", 0.998, 0.4986, 0.9999], ["Si", 0.1635, 0.836, 0.9994], ["Si", 0.996, 0.0074, 0.9976], ["Si", 0.1677, 0.3389, 0.9995], ["Si", 0.332, 0.672, 0.9991], ["Si", 0.3272, 0.1722, 0.9974], ["Si", 0.5045, 0.5058, 0.9966], ["Si", 0.6643, 0.8372, 0.9996], ["Si", 0.497, 0.0034, 0.9999], ["Si", 0.6666, 0.3365, 0.0022], ["Si", 0.8364, 0.6674, 0.0005], ["Si", 0.8306, 0.1689, 0.001], ["C", 0.1638, 0.669, 0.0138], ["C", 0.3298, 0.0042, 0.0131], ["C", 0.1642, 0.1709, 0.0137], ["C", 0.3357, 0.505, 0.0126], ["C", 0.4978, 0.8367, 0.0144], ["C", 0.4967, 0.336, 0.0131], ["C", 0.6684, 0.6697, 0.0132], ["C", 0.831, 0.003, 0.0143], ["C", 0.6647, 0.1678, 0.0148], ["C", 0.8338, 0.5013, 0.0152], ["C", 0.9995, 0.8391, 0.0132], ["C", 0.9995, 0.3338, 0.0142], ["Si", 0.1663, 0.6674, 0.0562], ["Si", 0.3324, 0.0008, 0.0559], ["Si", 0.1664, 0.1673, 0.056], ["Si", 0.3343, 0.5009, 0.0557], ["Si", 0.4995, 0.8338, 0.0564], ["Si", 0.4993, 0.3339, 0.056], ["Si", 0.6665, 0.6668, 0.0559], ["Si", 0.8333, 0.0004, 0.0564], ["Si", 0.6662, 0.1667, 0.057], ["Si", 0.8332, 0.5001, 0.0571], ["Si", 0.0002, 0.8349, 0.056], ["Si", 0.0003, 0.3332, 0.0566], ["C", 0.1667, 0.5, 0.0706], ["C", 0.3333, 0.8333, 0.0706], ["C", 0.1667, 1.0, 0.0706], ["C", 0.3333, 0.3333, 0.0706], ["C", 0.5, 0.6667, 0.0706], ["C", 0.5, 0.1667, 0.0706], ["C", 0.6667, 0.5, 0.0706], ["C", 0.8333, 0.8333, 0.0706], ["C", 0.6667, 1.0, 0.0706], ["C", 0.8333, 0.3333, 0.0706], ["C", 0.0, 0.6667, 0.0706], ["C", 0.0, 0.1667, 0.0706], ["Si", 0.1667, 0.5, 0.1132], ["Si", 0.3333, 0.8333, 0.1132], ["Si", 0.1667, 1.0, 0.1132], ["Si", 0.3333, 0.3333, 0.1132], ["Si", 0.5, 0.6667, 0.1132], ["Si", 0.5, 0.1667, 0.1132], ["Si", 0.6667, 0.5, 0.1132], ["Si", 0.8333, 0.8333, 0.1132], ["Si", 0.6667, 1.0, 0.1132], ["Si", 0.8333, 0.3333, 0.1132], ["Si", 0.0, 0.6667, 0.1132], ["Si", 0.0, 0.1667, 0.1132], ["C", 0.1667, 0.6667, 0.1274], ["C", 0.3333, 0.0, 0.1274], ["C", 0.1667, 0.1667, 0.1274], ["C", 0.3333, 0.5, 0.1274], ["C", 0.5, 0.8333, 0.1274], ["C", 0.5, 0.3333, 0.1274], ["C", 0.6667, 0.6667, 0.1274], ["C", 0.8333, 0.0, 0.1274], ["C", 0.6667, 0.1667, 0.1274], ["C", 0.8333, 0.5, 0.1274], ["C", 0.0, 0.8333, 0.1274], ["C", 0.0, 0.3333, 0.1274], ["Si", 0.1667, 0.6667, 0.1698], ["Si", 0.3333, 0.0, 0.1698], ["Si", 0.1667, 0.1667, 0.1698], ["Si", 0.3333, 0.5, 0.1698], ["Si", 0.5, 0.8333, 0.1698], ["Si", 0.5, 0.3333, 0.1698], ["Si", 0.6667, 0.6667, 0.1698], ["Si", 0.8333, 0.0, 0.1698], ["Si", 0.6667, 0.1667, 0.1698], ["Si", 0.8333, 0.5, 0.1698], ["Si", 0.0, 0.8333, 0.1698], ["Si", 0.0, 0.3333, 0.1698], ["C", 1.0, 0.5, 0.1838], ["C", 0.1667, 0.8333, 0.1838], ["C", 0.0, 0.0, 0.1838], ["C", 0.1667, 0.3333, 0.1838], ["C", 0.3333, 0.6667, 0.1838], ["C", 0.3333, 0.1667, 0.1838], ["C", 0.5, 0.5, 0.1838], ["C", 0.6667, 0.8333, 0.1838], ["C", 0.5, 1.0, 0.1838], ["C", 0.6667, 0.3333, 0.1838], ["C", 0.8333, 0.6667, 0.1838], ["C", 0.8333, 0.1667, 0.1838], ["Si", 1.0, 0.5, 0.2264], ["Si", 0.1667, 0.8333, 0.2264], ["Si", 0.0, 0.0, 0.2264], ["Si", 0.1667, 0.3333, 0.2264], ["Si", 0.3333, 0.6667, 0.2264], ["Si", 0.3333, 0.1667, 0.2264], ["Si", 0.5, 0.5, 0.2264], ["Si", 0.6667, 0.8333, 0.2264], ["Si", 0.5, 1.0, 0.2264], ["Si", 0.6667, 0.3333, 0.2264], ["Si", 0.8333, 0.6667, 0.2264], ["Si", 0.8333, 0.1667, 0.2264], ["C", 0.1667, 0.6667, 0.2405], ["C", 0.3333, 0.0, 0.2405], ["C", 0.1667, 0.1667, 0.2405], ["C", 0.3333, 0.5, 0.2405], ["C", 0.5, 0.8333, 0.2405], ["C", 0.5, 0.3333, 0.2405], ["C", 0.6667, 0.6667, 0.2405], ["C", 0.8333, 0.0, 0.2405], ["C", 0.6667, 0.1667, 0.2405], ["C", 0.8333, 0.5, 0.2405], ["C", 0.0, 0.8333, 0.2405], ["C", 0.0, 0.3333, 0.2405], ["H", 0.1667, 0.6667, 0.2646], ["H", 0.3333, 0.0, 0.2646], ["H", 0.1667, 0.1667, 0.2646], ["H", 0.3333, 0.5, 0.2646], ["H", 0.5, 0.8333, 0.2646], ["H", 0.5, 0.3333, 0.2646], ["H", 0.6667, 0.6667, 0.2646], ["H", 0.8333, 0.0, 0.2646], ["H", 0.6667, 0.1667, 0.2646], ["H", 0.8333, 0.5, 0.2646], ["H", 0.0, 0.8333, 0.2646], ["H", 0.0, 0.3333, 0.2646], ["O", 0.2323, 0.5504, 0.8344], ["O", 0.8218, 0.0432, 0.9082], ["O", 0.9988, 0.5096, 0.6518], ["N", 0.3199, 0.1847, 0.9587], ["N", 0.7722, 0.7135, 0.7104], ["O", 0.8493, 0.5184, 0.7758], ["O", 0.5512, 0.2954, 0.8468], ["O", 0.1082, 0.8164, 0.726], ["Y", 0.3366, 0.6962, 0.8722], ["Y", 0.0057, 0.1976, 0.7465], ["O", 0.4836, 0.4953, 0.7132], ["Y", 0.5693, 0.7007, 0.7384], ["Y", 0.7984, 0.3284, 0.879], ["N", 0.1445, 0.1889, 0.906], ["O", 0.344, 0.1654, 0.6523], ["Y", 0.4099, 0.0914, 0.8683], ["Y", 0.901, 0.729, 0.8632], ["O", 0.7135, 0.7156, 0.7757], ["Hf", 0.3411, 0.366, 0.9324], ["N", 0.6937, 0.2021, 0.7745], ["O", 0.3417, 0.4859, 0.8876], ["Hf", 0.9831, 0.3592, 0.684], ["O", 0.6863, 0.706, 0.8875], ["O", 0.5334, 0.3797, 0.7823], ["Y", 0.0193, 0.7086, 0.6819], ["Hf", 0.6574, 0.526, 0.6853], ["N", 0.9774, 0.516, 0.7123], ["Hf", 0.7179, 0.8617, 0.8029], ["O", 0.366, 0.8885, 0.8424], ["Hf", 0.342, 0.5186, 0.6815], ["Y", 0.3827, 0.3505, 0.7521], ["O", 0.0564, 0.7197, 0.8325], ["Hf", 0.8128, 0.3655, 0.7422], ["O", 0.196, 0.8399, 0.6526], ["O", 0.3632, 0.5428, 0.7682], ["Hf", 0.1334, 0.0123, 0.9301], ["O", 0.1624, 0.8364, 0.9613], ["Y", 0.8924, 0.716, 0.7535], ["Y", 0.717, 0.7053, 0.9362], ["O", 0.193, 0.7009, 0.9049], ["Y", 0.5076, 0.1784, 0.6853], ["O", 0.0072, 0.3864, 0.7695], ["O", 0.2174, 0.0455, 0.8351], ["Hf", 0.3858, 0.6757, 0.8012], ["O", 0.874, 0.9009, 0.838], ["Y", 0.5323, 0.2243, 0.9389], ["Hf", 0.68, 0.3996, 0.8103], ["Hf", 0.529, 0.0161, 0.7573], ["O", 0.7214, 0.5759, 0.8334], ["O", 0.9898, 0.4854, 0.9641], ["Hf", 0.9928, 0.2086, 0.9334], ["N", 0.3223, 0.6562, 0.6521], ["N", 0.514, 0.5055, 0.9579], ["O", 0.3306, 0.167, 0.7165], ["O", 0.2238, 0.7054, 0.7845], ["O", 0.85, 0.6564, 0.9641], ["O", 0.9868, 0.8245, 0.9092], ["Hf", 0.194, 0.0072, 0.7467], ["O", 0.1667, 0.3439, 0.6521], ["N", 0.9977, 0.0268, 0.9597], ["N", 0.6377, 0.8532, 0.657], ["O", 0.4671, 0.3257, 0.9037], ["Y", 0.9854, 0.618, 0.9294], ["Y", 0.0372, 0.5279, 0.8111], ["O", 0.3255, 0.6876, 0.9629], ["Hf", 0.0554, 0.0732, 0.8126], ["N", 0.6624, 0.8455, 0.9618], ["N", 0.3924, 0.6983, 0.7099], ["O", 0.6558, 0.3673, 0.7144], ["Y", 0.8332, 0.9263, 0.6863], ["Hf", 0.3312, 0.84, 0.9356], ["O", 0.0273, 0.039, 0.719], ["O", 0.6962, 0.0251, 0.8322], ["N", 0.3502, 0.0079, 0.7726], ["Hf", 0.8325, 0.1911, 0.8082], ["O", 0.8244, 0.6533, 0.6529], ["Hf", 0.2264, 0.8884, 0.8105], ["O", 0.8204, 0.1701, 0.9633], ["Y", 0.1847, 0.5827, 0.7388], ["O", 0.5028, 0.8539, 0.9057], ["N", 0.5453, 0.8485, 0.7758], ["O", 0.8568, 0.1883, 0.6545], ["Y", 0.1764, 0.1686, 0.6811], ["O", 0.5147, 0.007, 0.7104], ["O", 0.5355, 0.7261, 0.8355], ["N", 0.0398, 0.233, 0.8326], ["Y", 0.5474, 0.4913, 0.8674], ["O", 0.6171, 0.1514, 0.9019], ["N", 0.837, 0.3595, 0.8308], ["Y", 0.704, 0.9083, 0.871], ["O", 0.3183, 0.0071, 0.9126], ["O", 0.846, 0.2172, 0.7163], ["Hf", 0.4565, 0.8402, 0.6749], ["N", 0.0026, 0.3529, 0.8995], ["O", 0.057, 0.8926, 0.7832], ["Hf", 0.6579, 0.9969, 0.9374], ["O", 0.8119, 0.5248, 0.8954], ["N", 0.8809, 0.0442, 0.7845], ["O", 0.6648, 0.3485, 0.6541], ["N", 0.4953, 0.4976, 0.6553], ["O", 0.168, 0.3466, 0.9618], ["N", 0.4987, 0.0127, 0.9614], ["Hf", 0.1359, 0.3265, 0.8728], ["N", 0.1593, 0.3744, 0.709], ["O", 0.1804, 0.1771, 0.7724], ["N", 0.0056, 0.9879, 0.6555]]}, "structure_after_r2scan": {"lattice_angstrom": [[9.228, 5.328, 0.0], [-9.228, 5.328, 0.0], [0.0, 0.0, 44.492]], "sites_fractional": [["Si", 0.9989, 0.4967, 0.6155], ["Si", 0.1691, 0.8315, 0.6168], ["Si", 0.9994, 0.9964, 0.617], ["Si", 0.1667, 0.3315, 0.615], ["Si", 0.3254, 0.6578, 0.6168], ["Si", 0.3374, 0.1678, 0.6159], ["Si", 0.5011, 0.5, 0.617], ["Si", 0.664, 0.8363, 0.619], ["Si", 0.4997, 0.9981, 0.6074], ["Si", 0.6651, 0.3352, 0.6169], ["Si", 0.833, 0.6656, 0.6166], ["Si", 0.837, 0.1666, 0.6171], ["C", 0.1645, 0.6642, 0.6017], ["C", 0.3331, 0.9995, 0.6013], ["C", 0.1683, 0.1649, 0.6022], ["C", 0.3336, 0.4977, 0.6016], ["C", 0.4957, 0.8286, 0.6021], ["C", 0.501, 0.3334, 0.6016], ["C", 0.6674, 0.6696, 0.6032], ["C", 0.8319, 0.9991, 0.6027], ["C", 0.668, 0.1676, 0.6029], ["C", 0.832, 0.4982, 0.6022], ["C", 0.0013, 0.8306, 0.6023], ["C", 0.0003, 0.3318, 0.6014], ["Si", 0.1656, 0.6656, 0.5596], ["Si", 0.3323, 0.9997, 0.5584], ["Si", 0.1671, 0.1668, 0.5598], ["Si", 0.3331, 0.4993, 0.5596], ["Si", 0.4992, 0.8316, 0.5588], ["Si", 0.5001, 0.3341, 0.5596], ["Si", 0.6674, 0.6679, 0.5603], ["Si", 0.8333, 0.9995, 0.5602], ["Si", 0.6675, 0.1675, 0.5589], ["Si", 0.8329, 0.5001, 0.5597], ["Si", 0.9996, 0.8321, 0.56], ["Si", 0.0005, 0.3329, 0.5594], ["C", 0.1667, 0.5, 0.5453], ["C", 0.3333, 0.8333, 0.5453], ["C", 0.1667, 1.0, 0.5453], ["C", 0.3333, 0.3333, 0.5453], ["C", 0.5, 0.6667, 0.5453], ["C", 0.5, 0.1667, 0.5453], ["C", 0.6667, 0.5, 0.5453], ["C", 0.8333, 0.8333, 0.5453], ["C", 0.6667, 1.0, 0.5453], ["C", 0.8333, 0.3333, 0.5453], ["C", 0.0, 0.6667, 0.5453], ["C", 0.0, 0.1667, 0.5453], ["Si", 0.1667, 0.5, 0.5028], ["Si", 0.3333, 0.8333, 0.5028], ["Si", 0.1667, 1.0, 0.5028], ["Si", 0.3333, 0.3333, 0.5028], ["Si", 0.5, 0.6667, 0.5028], ["Si", 0.5, 0.1667, 0.5028], ["Si", 0.6667, 0.5, 0.5028], ["Si", 0.8333, 0.8333, 0.5028], ["Si", 0.6667, 1.0, 0.5028], ["Si", 0.8333, 0.3333, 0.5028], ["Si", 0.0, 0.6667, 0.5028], ["Si", 0.0, 0.1667, 0.5028], ["C", 0.1667, 0.6667, 0.4886], ["C", 0.3333, 0.0, 0.4886], ["C", 0.1667, 0.1667, 0.4886], ["C", 0.3333, 0.5, 0.4886], ["C", 0.5, 0.8333, 0.4886], ["C", 0.5, 0.3333, 0.4886], ["C", 0.6667, 0.6667, 0.4886], ["C", 0.8333, 0.0, 0.4886], ["C", 0.6667, 0.1667, 0.4886], ["C", 0.8333, 0.5, 0.4886], ["C", 0.0, 0.8333, 0.4886], ["C", 0.0, 0.3333, 0.4886], ["Si", 0.1667, 0.6667, 0.4462], ["Si", 0.3333, 0.0, 0.4462], ["Si", 0.1667, 0.1667, 0.4462], ["Si", 0.3333, 0.5, 0.4462], ["Si", 0.5, 0.8333, 0.4462], ["Si", 0.5, 0.3333, 0.4462], ["Si", 0.6667, 0.6667, 0.4462], ["Si", 0.8333, 0.0, 0.4462], ["Si", 0.6667, 0.1667, 0.4462], ["Si", 0.8333, 0.5, 0.4462], ["Si", 0.0, 0.8333, 0.4462], ["Si", 0.0, 0.3333, 0.4462], ["C", 1.0, 0.5, 0.4321], ["C", 0.1667, 0.8333, 0.4321], ["C", 0.0, 0.0, 0.4321], ["C", 0.1667, 0.3333, 0.4321], ["C", 0.3333, 0.6667, 0.4321], ["C", 0.3333, 0.1667, 0.4321], ["C", 0.5, 0.5, 0.4321], ["C", 0.6667, 0.8333, 0.4321], ["C", 0.5, 1.0, 0.4321], ["C", 0.6667, 0.3333, 0.4321], ["C", 0.8333, 0.6667, 0.4321], ["C", 0.8333, 0.1667, 0.4321], ["Si", 1.0, 0.5, 0.3896], ["Si", 0.1667, 0.8333, 0.3896], ["Si", 0.0, 0.0, 0.3896], ["Si", 0.1667, 0.3333, 0.3896], ["Si", 0.3333, 0.6667, 0.3896], ["Si", 0.3333, 0.1667, 0.3896], ["Si", 0.5, 0.5, 0.3896], ["Si", 0.6667, 0.8333, 0.3896], ["Si", 0.5, 1.0, 0.3896], ["Si", 0.6667, 0.3333, 0.3896], ["Si", 0.8333, 0.6667, 0.3896], ["Si", 0.8333, 0.1667, 0.3896], ["C", 0.1667, 0.6667, 0.3754], ["C", 0.3333, 0.0, 0.3754], ["C", 0.1667, 0.1667, 0.3754], ["C", 0.3333, 0.5, 0.3754], ["C", 0.5, 0.8333, 0.3754], ["C", 0.5, 0.3333, 0.3754], ["C", 0.6667, 0.6667, 0.3754], ["C", 0.8333, 0.0, 0.3754], ["C", 0.6667, 0.1667, 0.3754], ["C", 0.8333, 0.5, 0.3754], ["C", 0.0, 0.8333, 0.3754], ["C", 0.0, 0.3333, 0.3754], ["H", 0.1667, 0.6667, 0.3514], ["H", 0.3333, 0.0, 0.3514], ["H", 0.1667, 0.1667, 0.3514], ["H", 0.3333, 0.5, 0.3514], ["H", 0.5, 0.8333, 0.3514], ["H", 0.5, 0.3333, 0.3514], ["H", 0.6667, 0.6667, 0.3514], ["H", 0.8333, 0.0, 0.3514], ["H", 0.6667, 0.1667, 0.3514], ["H", 0.8333, 0.5, 0.3514], ["H", 0.0, 0.8333, 0.3514], ["H", 0.0, 0.3333, 0.3514], ["Si", 0.9987, 0.4949, 0.0001], ["Si", 0.1646, 0.833, 0.9994], ["Si", 0.9986, 0.0054, 0.9972], ["Si", 0.1691, 0.3362, 0.9995], ["Si", 0.3325, 0.669, 0.9997], ["Si", 0.3273, 0.167, 0.9969], ["Si", 0.5031, 0.5046, 0.9977], ["Si", 0.6665, 0.8341, 0.9998], ["Si", 0.4969, 0.9985, 0.9996], ["Si", 0.6669, 0.3358, 0.009], ["Si", 0.8364, 0.6668, 0.0007], ["Si", 0.8342, 0.1671, 0.0006], ["C", 0.1636, 0.6659, 0.0138], ["C", 0.3312, 0.0013, 0.0129], ["C", 0.1663, 0.169, 0.0136], ["C", 0.3352, 0.5027, 0.0132], ["C", 0.4993, 0.8342, 0.0144], ["C", 0.4974, 0.3334, 0.013], ["C", 0.6689, 0.6672, 0.0138], ["C", 0.8325, 0.0013, 0.0142], ["C", 0.6662, 0.1669, 0.0141], ["C", 0.8351, 0.5006, 0.0155], ["C", 0.0006, 0.8367, 0.0131], ["C", 0.0009, 0.3317, 0.0143], ["Si", 0.1664, 0.6666, 0.0562], ["Si", 0.332, 0.9996, 0.0558], ["Si", 0.1662, 0.1664, 0.0558], ["Si", 0.3339, 0.5008, 0.0558], ["Si", 0.4994, 0.8331, 0.0563], ["Si", 0.4984, 0.333, 0.0569], ["Si", 0.6668, 0.6671, 0.0561], ["Si", 0.8341, 0.0003, 0.0562], ["Si", 0.6665, 0.1657, 0.0575], ["Si", 0.8343, 0.5009, 0.0579], ["Si", 0.0003, 0.8349, 0.0559], ["Si", 0.0009, 0.3325, 0.0565], ["C", 0.1667, 0.5, 0.0706], ["C", 0.3333, 0.8333, 0.0706], ["C", 0.1667, 1.0, 0.0706], ["C", 0.3333, 0.3333, 0.0706], ["C", 0.5, 0.6667, 0.0706], ["C", 0.5, 0.1667, 0.0706], ["C", 0.6667, 0.5, 0.0706], ["C", 0.8333, 0.8333, 0.0706], ["C", 0.6667, 1.0, 0.0706], ["C", 0.8333, 0.3333, 0.0706], ["C", 0.0, 0.6667, 0.0706], ["C", 0.0, 0.1667, 0.0706], ["Si", 0.1667, 0.5, 0.1132], ["Si", 0.3333, 0.8333, 0.1132], ["Si", 0.1667, 1.0, 0.1132], ["Si", 0.3333, 0.3333, 0.1132], ["Si", 0.5, 0.6667, 0.1132], ["Si", 0.5, 0.1667, 0.1132], ["Si", 0.6667, 0.5, 0.1132], ["Si", 0.8333, 0.8333, 0.1132], ["Si", 0.6667, 1.0, 0.1132], ["Si", 0.8333, 0.3333, 0.1132], ["Si", 0.0, 0.6667, 0.1132], ["Si", 0.0, 0.1667, 0.1132], ["C", 0.1667, 0.6667, 0.1274], ["C", 0.3333, 0.0, 0.1274], ["C", 0.1667, 0.1667, 0.1274], ["C", 0.3333, 0.5, 0.1274], ["C", 0.5, 0.8333, 0.1274], ["C", 0.5, 0.3333, 0.1274], ["C", 0.6667, 0.6667, 0.1274], ["C", 0.8333, 0.0, 0.1274], ["C", 0.6667, 0.1667, 0.1274], ["C", 0.8333, 0.5, 0.1274], ["C", 0.0, 0.8333, 0.1274], ["C", 0.0, 0.3333, 0.1274], ["Si", 0.1667, 0.6667, 0.1698], ["Si", 0.3333, 0.0, 0.1698], ["Si", 0.1667, 0.1667, 0.1698], ["Si", 0.3333, 0.5, 0.1698], ["Si", 0.5, 0.8333, 0.1698], ["Si", 0.5, 0.3333, 0.1698], ["Si", 0.6667, 0.6667, 0.1698], ["Si", 0.8333, 0.0, 0.1698], ["Si", 0.6667, 0.1667, 0.1698], ["Si", 0.8333, 0.5, 0.1698], ["Si", 0.0, 0.8333, 0.1698], ["Si", 0.0, 0.3333, 0.1698], ["C", 1.0, 0.5, 0.1838], ["C", 0.1667, 0.8333, 0.1838], ["C", 0.0, 0.0, 0.1838], ["C", 0.1667, 0.3333, 0.1838], ["C", 0.3333, 0.6667, 0.1838], ["C", 0.3333, 0.1667, 0.1838], ["C", 0.5, 0.5, 0.1838], ["C", 0.6667, 0.8333, 0.1838], ["C", 0.5, 1.0, 0.1838], ["C", 0.6667, 0.3333, 0.1838], ["C", 0.8333, 0.6667, 0.1838], ["C", 0.8333, 0.1667, 0.1838], ["Si", 1.0, 0.5, 0.2264], ["Si", 0.1667, 0.8333, 0.2264], ["Si", 0.0, 0.0, 0.2264], ["Si", 0.1667, 0.3333, 0.2264], ["Si", 0.3333, 0.6667, 0.2264], ["Si", 0.3333, 0.1667, 0.2264], ["Si", 0.5, 0.5, 0.2264], ["Si", 0.6667, 0.8333, 0.2264], ["Si", 0.5, 1.0, 0.2264], ["Si", 0.6667, 0.3333, 0.2264], ["Si", 0.8333, 0.6667, 0.2264], ["Si", 0.8333, 0.1667, 0.2264], ["C", 0.1667, 0.6667, 0.2405], ["C", 0.3333, 0.0, 0.2405], ["C", 0.1667, 0.1667, 0.2405], ["C", 0.3333, 0.5, 0.2405], ["C", 0.5, 0.8333, 0.2405], ["C", 0.5, 0.3333, 0.2405], ["C", 0.6667, 0.6667, 0.2405], ["C", 0.8333, 0.0, 0.2405], ["C", 0.6667, 0.1667, 0.2405], ["C", 0.8333, 0.5, 0.2405], ["C", 0.0, 0.8333, 0.2405], ["C", 0.0, 0.3333, 0.2405], ["H", 0.1667, 0.6667, 0.2646], ["H", 0.3333, 0.0, 0.2646], ["H", 0.1667, 0.1667, 0.2646], ["H", 0.3333, 0.5, 0.2646], ["H", 0.5, 0.8333, 0.2646], ["H", 0.5, 0.3333, 0.2646], ["H", 0.6667, 0.6667, 0.2646], ["H", 0.8333, 0.0, 0.2646], ["H", 0.6667, 0.1667, 0.2646], ["H", 0.8333, 0.5, 0.2646], ["H", 0.0, 0.8333, 0.2646], ["H", 0.0, 0.3333, 0.2646], ["O", 0.2289, 0.5102, 0.8379], ["O", 0.8239, 0.0419, 0.9077], ["O", 0.9969, 0.4909, 0.6523], ["N", 0.3244, 0.178, 0.9585], ["N", 0.77, 0.6657, 0.7126], ["O", 0.8532, 0.4774, 0.777], ["O", 0.5133, 0.2771, 0.8421], ["O", 0.1131, 0.7774, 0.7263], ["Y", 0.3367, 0.6781, 0.8734], ["Y", 0.9947, 0.1508, 0.7462], ["O", 0.4748, 0.4452, 0.7118], ["Y", 0.5715, 0.6412, 0.7422], ["Y", 0.8097, 0.3119, 0.8796], ["N", 0.1523, 0.1818, 0.9062], ["O", 0.3484, 0.1579, 0.6526], ["Y", 0.4131, 0.0681, 0.8648], ["Y", 0.9083, 0.7068, 0.8639], ["O", 0.7311, 0.6883, 0.7771], ["Hf", 0.3457, 0.3647, 0.9319], ["N", 0.6846, 0.1533, 0.7721], ["O", 0.3459, 0.4781, 0.8905], ["Hf", 0.9838, 0.3294, 0.6839], ["O", 0.693, 0.6895, 0.8878], ["O", 0.5589, 0.3803, 0.7755], ["Y", 0.0261, 0.6738, 0.6824], ["Hf", 0.6542, 0.4938, 0.6846], ["N", 0.9804, 0.4797, 0.7135], ["Hf", 0.7176, 0.823, 0.8042], ["O", 0.3656, 0.859, 0.8422], ["Hf", 0.3436, 0.4921, 0.6813], ["Y", 0.3728, 0.3057, 0.7521], ["O", 0.0545, 0.6741, 0.8342], ["Hf", 0.8086, 0.3245, 0.7424], ["O", 0.1892, 0.8373, 0.6531], ["O", 0.3566, 0.4964, 0.7706], ["Hf", 0.1384, 0.0063, 0.9298], ["O", 0.1675, 0.8325, 0.9613], ["Y", 0.898, 0.6722, 0.754], ["Y", 0.7028, 0.6816, 0.9363], ["O", 0.1974, 0.6942, 0.9054], ["Y", 0.5037, 0.1567, 0.6873], ["O", 0.0002, 0.3406, 0.77], ["O", 0.2054, 0.0013, 0.8358], ["Hf", 0.3812, 0.6349, 0.8026], ["O", 0.8754, 0.874, 0.8392], ["Y", 0.523, 0.2028, 0.9352], ["Hf", 0.6728, 0.3796, 0.8102], ["Hf", 0.5195, 0.9657, 0.7571], ["O", 0.7252, 0.5545, 0.8339], ["O", 0.9803, 0.4754, 0.9645], ["Hf", 0.999, 0.2024, 0.933], ["N", 0.3186, 0.6462, 0.6549], ["N", 0.5086, 0.4996, 0.9596], ["O", 0.3249, 0.1271, 0.7172], ["O", 0.2159, 0.6582, 0.7862], ["O", 0.8467, 0.6495, 0.9644], ["O", 0.9953, 0.8166, 0.9088], ["Hf", 0.1904, 0.9655, 0.7473], ["O", 0.165, 0.3305, 0.6526], ["N", 0.0026, 0.022, 0.9593], ["N", 0.6444, 0.8505, 0.6571], ["O", 0.4869, 0.3402, 0.9052], ["Y", 0.9904, 0.6159, 0.93], ["Y", 0.0294, 0.4785, 0.8126], ["O", 0.3266, 0.6825, 0.9634], ["Hf", 0.0524, 0.0454, 0.8138], ["N", 0.6679, 0.8363, 0.9619], ["N", 0.4118, 0.6678, 0.7121], ["O", 0.6582, 0.3329, 0.7139], ["Y", 0.8322, 0.8702, 0.685], ["Hf", 0.3345, 0.832, 0.9356], ["O", 0.0222, 0.994, 0.7186], ["O", 0.6834, 0.9834, 0.8317], ["N", 0.347, 0.9665, 0.7735], ["Hf", 0.8159, 0.1498, 0.8076], ["O", 0.8312, 0.6558, 0.6542], ["Hf", 0.2161, 0.8451, 0.8111], ["O", 0.8239, 0.164, 0.963], ["Y", 0.1809, 0.5353, 0.7409], ["O", 0.5063, 0.8397, 0.9068], ["N", 0.5406, 0.8001, 0.777], ["O", 0.8421, 0.1838, 0.6531], ["Y", 0.173, 0.1421, 0.6822], ["O", 0.4999, 0.9773, 0.7101], ["O", 0.5309, 0.6842, 0.8371], ["N", 0.0282, 0.2022, 0.8336], ["Y", 0.5424, 0.4836, 0.8655], ["O", 0.6144, 0.1391, 0.8984], ["N", 0.8139, 0.318, 0.8305], ["Y", 0.7166, 0.8931, 0.8715], ["O", 0.3283, 0.0052, 0.9116], ["O", 0.8472, 0.1831, 0.7152], ["Hf", 0.4645, 0.8119, 0.6799], ["N", 0.0167, 0.3459, 0.8988], ["O", 0.0555, 0.8526, 0.7836], ["Hf", 0.6628, 0.9852, 0.9377], ["O", 0.8268, 0.5102, 0.8958], ["N", 0.8771, 0.0084, 0.7859], ["O", 0.6592, 0.3347, 0.6539], ["N", 0.5029, 0.4941, 0.655], ["O", 0.1701, 0.3424, 0.962], ["N", 0.5057, 0.0073, 0.9611], ["Hf", 0.1426, 0.316, 0.8713], ["N", 0.1617, 0.3388, 0.7102], ["O", 0.1739, 0.1365, 0.7731], ["N", 0.0008, 0.9903, 0.6544]]}, "definitions": "The barrier for holes is the channel's valence edge less the insulator's, and that for electrons is the insulator's conduction edge less the channel's. By our own rule, the glass's valence edge passes over one filled level for every 20 anions, which in oxides usually puts it 0.2 to 0.7 eV under the highest, and with nitrogen can put it further. Its conduction edge passes over up to as many empty levels that are spread over fewer than ten atoms.", "run_times": ["r²SCAN and HSE06 on the channel's crystal (8 atoms): 8 s on 16 vCPUs (Intel Xeon).", "melt, quench and vibrations of the glass with PET-MAD, 6 runs (101 atoms): 1,711 to 2,421 s each on 4 vCPUs (AMD EPYC).", "r²SCAN relaxation of the glass in the DFT code, 6 runs (101 atoms): 161 to 929 s each on 16 vCPUs (AMD EPYC, Intel Xeon).", "levels of the glass in the DFT code, once with HSE06 and twice with dielectric-dependent PBE0, 6 runs (101 atoms): 604 to 1,437 s each on 16 vCPUs (AMD EPYC, Intel Xeon).", "melt and quench of the insulator on the channel with PET-MAD, 10 runs (274 atoms): 1,039 to 1,547 s each on 16 vCPUs (AMD EPYC).", "r²SCAN relaxation of the stack in the DFT code, 10 runs (370 atoms): 258 to 1,204 s each on 16 vCPUs (Intel Xeon)."]}